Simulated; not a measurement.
{"formula": "Y2CuZn7", "space_group": "P-4m2", "property": "orbital make-up of the electronic states", "method": {"name": "r²SCAN, with Löwdin's projections of the states", "program": "our DFT code", "known_error": "In our tests on 61 crystals, our DFT code and VASP agreed within 0.05 eV on a centre and 1 point on a share nine times in ten, but another choice of orbitals often changes a share by 10 to 60% of itself, and typically moves a centre by 0.1 eV, or by 0.3 for an early metal's d and 0.7 for a metal's p."}, "notes": ["Our DFT code projects the states on free atoms' orbitals, made orthogonal by Löwdin's method, and our own script averages over energy, so counts and shares are approximate.", "A shell's centre is the mean energy of the middle 80% of its filled states, over all its element's atoms, and its marks are the means around their 10% and 90% points. Its count includes its share of the bonds, so a formally empty shell has one too.", "In our tests against measurement (in arXiv:1505.05245 and arXiv:2007.11150), r²SCAN put the d states of Zn and Cd 1.6 to 3.2 eV too high.", "Energies are from the Fermi level, and states are counted down to −12 eV, or −17 for Y 4d and Zn 3d. A shell may have gaps between its marks, so its centre is a mean and needn't be a level. Weight in a distant band can pull a mark far out, and the centre too.", "Densities of states are of both spins, and are converged to about 5%, except beside narrow peaks and in dips. Those at the Fermi level are averaged over about 0.1 eV, so beside a steep edge they take in its tail.", "The d shell of Y is wide enough to take in part of the neighbours' states, so its weight in the filled states and at the Fermi level can be too high."], "caution": "Some of these results are doubtful; see the notes after them.", "values": {"filled_shells": {"Y 4d": {"electrons_per_atom": 2.6, "centre_eV": -1.95, "lower_mark_eV": -6.1, "upper_mark_eV": -0.2}, "Cu 3d": {"electrons_per_atom": 9.8, "centre_eV": -3.0, "lower_mark_eV": -3.7, "upper_mark_eV": -2.3}, "Zn 3d": {"electrons_per_atom": 10.0, "centre_eV": -7.42, "lower_mark_eV": -7.9, "upper_mark_eV": -6.8}}, "states_at_the_fermi_level_per_eV_per_atom": 0.5, "mean_states_per_eV_per_atom_in_ranges_from_the_fermi_level": {"−1.5 to 0 eV": 0.48, "−0.3 to 0 eV": 0.54, "0 to 0.3 eV": 0.53, "0 to 1.5 eV": 0.36}, "shares_at_the_fermi_level_percent": {"Y 4d": 50, "Cu 3d": 2, "Zn 3d": 1, "the rest": 46}, "states_at_the_fermi_level_per_eV_per_atom_of_its_element": {"Y 4d": 1.25, "Cu 3d": 0.11, "Zn 3d": 0.011}}, "structure": {"cell": {"a": 4.109, "c": 10.328}, "sites": [["Y", "2g", 0, 0.5, 0.2461], ["Cu", "1a", 0, 0, 0], ["Zn", "1b", 0.5, 0.5, 0], ["Zn", "1c", 0.5, 0.5, 0.5], ["Zn", "1d", 0, 0, 0.5], ["Zn", "2g", 0, 0.5, 0.6369], ["Zn", "2g", 0, 0.5, 0.8704]], "relaxed_in": "r²SCAN", "starting_structure": "a calculated one from the Alexandria database"}, "ground_state": {"method": "r²SCAN", "program": "our DFT code", "energy_above_hull_meV_per_atom": 42, "magnetic_order": "none"}, "notes_on_the_results": {"notes": ["Within 1.5 eV of the Fermi level the density of states, per eV and atom and averaged over about 0.1 eV, is highest (0.55) at −0.20 eV. It stays above half of that from −2.03 to +1.23 eV, which reaches beyond those 1.5 eV. Within 1.5 eV of the Fermi level it is lowest (0.19) at the upper end of that range.", "The rest of the states lies in shells that aren't named, such as most elements' outer s, or in no orbital, as between the atoms. At the Fermi level it is so large that the named shells are a poor description. Most metals' empty p shells aren't projected on, so their neighbours' counts and shares take in part of that weight."]}, "run_times": {"this_property": ["Our DFT code, r²SCAN single point with density of states (10 atoms, 324 k-points, 1,792-point k-mesh for the density of states): 30 s on 16 vCPUs (AMD EPYC)."]}}